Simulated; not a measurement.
{"material": "amorphous Ti₆₉Ge₂₁Hf₁₀ oxide", "family": "optical oxide films and glasses", "design": {"base": "Ti", "second": "Hf", "second_percent": 10, "third": "Ge", "third_percent": 21, "fourth": null, "fourth_percent": 0}, "nominal_atomic_percent": {"Ge": 7.0, "Hf": 3.33, "O": 66.67, "Ti": 23.0}, "method": "One cell of this glass, which learned potentials quenched from the melt and DFT then relaxed. One cell's values scatter about the glass's. Springs kept the hot anions from pairing. So fast a quench leaves more disorder than a real glass has, and the composition may really crystallise or unmix. VASP then calculated the cells in r²SCAN+rVV10 at one k-point, without spin. A cell counts as relaxed if no force is over 0.15 eV/Å. A learned potential proposes how the ions follow a strain or a field, and directions in which it slides are pinned. That can leave one cell's modulus a fifth too high. The moduli are Voigt's averages, an upper bound. Neighbours are counted within 1.32 times the cation's usual distance to its three nearest anions, and their means are over the cations. The mean bond length averages each kind of bond's median. The formation energy is from the elements' crystals and molecules, whose runs had their own cutoff and k-meshes, with no correction. The electrons' responses are plain r²SCAN's. The spectrum is of independent electrons on a finer mesh, with the empty bands raised by HSE06's shift. Tauc's line is fitted where α is 30,000 to 200,000 per cm, and no gap is given where it ends well below the cells' lowest transitions. The index is at 633 nm, from ε∞ in a finite field, with that spectrum's dispersion.", "check_against_measurements": {"summary": "Against measurements on dense films and bulk glasses of oxides and oxynitrides, this method's mean error, and its root-mean-square error in a change, were: density 1% low and 5% (45 cases); Young's modulus 18% low and 21% (29 cases); index 1% high and 3% (34 cases); dielectric constant κ 3% low and 37% (76 cases); Tauc gap 13% low and 23% (31 cases, and 1 with no value). Over amorphous materials of all sorts, they were 1% high and 2% for 50 bond lengths, and 1% high and 13% for 53 coordination numbers. No formation energy or thermal conductivity was compared.", "properties": {"density": {"bar": "met", "least_change_taken_as_resolved": "12%"}, "Young's modulus": {"bar": "missed, with an error in a change of 21% (23% among films), against a bar of 11% and 64% for predicting no change", "least_change_taken_as_resolved": "26%"}, "refractive index": {"bar": "missed, with an error in a change of 4.1% among films, against a bar of 3.5% and 19% for predicting no change", "least_change_taken_as_resolved": "7%"}, "dielectric constant κ": {"bar": "missed, with an error in a change of 37% (45% among films), against a bar of 15% and 90% for predicting no change", "least_change_taken_as_resolved": "57%"}, "Tauc gap": {"bar": "missed, with an error in a change of 23%, against a bar of 9% and 39% for predicting no change", "least_change_taken_as_resolved": "26%"}, "mean bond length": {"bar": "missed, with an error in a change of 2.7% among films, against a bar of 2% and 22% for predicting no change", "least_change_taken_as_resolved": "4%"}, "mean coordination number": {"bar": "missed, with an error in a change of 13% (15% among films), against a bar of 10% and 69% for predicting no change", "least_change_taken_as_resolved": "17%"}}}, "atoms_in_the_cell": {"Ge": 7, "Hf": 4, "O": 68, "Ti": 23}, "density_g_per_cm3": 4.708, "youngs_modulus_gpa": 120.463, "mean_coordination": 5.5, "mean_bond_length_angstrom": 1.952, "formation_energy_ev_per_atom": -3.0, "bulk_modulus_gpa": 107.029, "shear_modulus_gpa": 45.894, "failures": [], "structure_from_the_learned_potential": {"cubic_cell_side_angstrom": 10.609, "positions_angstrom": {"Ge": [[0.245, 4.592, 7.748], [9.796, 4.562, 3.343], [8.791, 10.078, 4.178], [5.361, 10.48, 8.667], [9.938, 2.123, 6.828], [2.985, 1.601, 1.883], [7.882, 3.869, 0.55]], "Hf": [[2.378, 1.654, 7.416], [3.464, 8.479, 3.382], [2.171, 6.125, 4.983], [7.092, 3.2, 5.217]], "O": [[9.309, 3.55, 7.882], [4.182, 1.176, 3.147], [8.967, 4.75, 10.091], [8.884, 3.405, 1.904], [8.074, 7.999, 1.011], [2.843, 10.453, 6.489], [5.664, 3.136, 6.647], [3.236, 7.946, 5.441], [10.164, 7.194, 9.939], [2.356, 10.161, 4.008], [5.463, 7.6, 0.455], [6.176, 7.324, 5.65], [6.634, 5.015, 0.945], [0.593, 0.882, 6.11], [3.711, 5.539, 6.335], [0.849, 3.189, 6.779], [6.181, 4.531, 8.884], [3.282, 2.163, 5.545], [0.672, 8.61, 6.651], [1.142, 4.776, 9.23], [0.061, 8.295, 1.695], [6.086, 9.482, 7.376], [9.902, 5.832, 2.073], [9.26, 0.844, 3.225], [9.652, 5.96, 7.673], [0.75, 9.627, 10.051], [1.314, 1.166, 2.015], [1.651, 6.186, 0.647], [1.807, 7.551, 8.897], [0.217, 5.688, 4.371], [6.866, 0.947, 1.677], [2.858, 4.345, 4.275], [4.399, 7.474, 7.827], [6.484, 6.694, 3.086], [1.333, 6.004, 6.935], [8.787, 7.335, 4.348], [7.364, 9.477, 3.318], [4.903, 9.723, 4.737], [8.78, 2.307, 5.594], [7.294, 6.708, 9.183], [8.176, 4.628, 4.088], [10.356, 9.283, 4.231], [3.888, 3.162, 10.094], [4.356, 1.281, 8.229], [3.368, 3.495, 7.652], [8.302, 10.22, 5.847], [6.46, 1.463, 4.416], [1.205, 1.492, 8.999], [3.92, 9.508, 9.22], [9.014, 8.453, 7.936], [9.5, 0.798, 7.969], [1.571, 7.619, 3.67], [0.137, 3.128, 3.502], [3.246, 3.339, 1.913], [3.801, 5.589, 9.502], [7.405, 5.116, 6.419], [6.956, 0.839, 8.508], [8.558, 9.926, 9.757], [5.983, 10.204, 10.367], [4.192, 5.36, 1.185], [7.129, 2.574, 10.274], [3.793, 6.482, 3.453], [2.797, 8.581, 1.318], [0.959, 3.752, 0.851], [9.487, 1.31, 0.408], [5.415, 4.168, 4.253], [5.076, 9.315, 2.252], [3.602, 0.607, 0.617]], "Ti": [[6.039, 0.338, 3.1], [10.416, 7.427, 3.27], [4.9, 3.107, 8.616], [10.253, 1.914, 2.196], [4.116, 3.85, 5.801], [0.165, 7.486, 7.97], [10.457, 0.483, 9.663], [4.177, 9.507, 0.372], [3.034, 6.381, 8.069], [0.079, 5.184, 0.33], [1.223, 8.055, 0.343], [2.791, 4.458, 0.274], [8.09, 10.087, 7.623], [4.926, 8.321, 6.303], [5.549, 5.913, 10.378], [1.14, 9.872, 5.515], [8.511, 7.968, 9.848], [7.406, 6.341, 4.682], [7.863, 5.131, 8.158], [7.512, 0.793, 10.536], [3.688, 0.483, 4.899], [4.174, 4.75, 2.988], [6.596, 8.068, 1.993]]}}, "structure_relaxed_by_dft": {"cubic_cell_side_angstrom": 10.636, "positions_angstrom": {"Ge": [[0.247, 4.622, 7.756], [9.822, 4.57, 3.337], [8.8, 10.108, 4.2], [5.365, 10.499, 8.704], [9.964, 2.135, 6.853], [2.998, 1.593, 1.902], [7.918, 3.888, 0.554]], "Hf": [[2.382, 1.663, 7.433], [3.472, 8.496, 3.386], [2.179, 6.137, 4.986], [7.109, 3.224, 5.228]], "O": [[9.342, 3.577, 7.897], [4.183, 1.151, 3.169], [9.001, 4.769, 10.112], [8.924, 3.42, 1.911], [8.102, 8.049, 1.018], [2.833, 10.472, 6.514], [5.681, 3.151, 6.663], [3.286, 7.943, 5.444], [10.19, 7.214, 9.971], [2.362, 10.167, 4.035], [5.485, 7.601, 0.463], [6.209, 7.348, 5.667], [6.664, 5.035, 0.947], [0.581, 0.883, 6.139], [3.708, 5.539, 6.348], [0.864, 3.194, 6.811], [6.193, 4.554, 8.921], [3.292, 2.156, 5.562], [0.703, 8.61, 6.645], [1.139, 4.795, 9.247], [0.084, 8.299, 1.704], [6.113, 9.5, 7.415], [9.95, 5.845, 2.065], [9.268, 0.848, 3.239], [9.673, 6.0, 7.689], [0.721, 9.635, 10.056], [1.317, 1.167, 2.03], [1.658, 6.207, 0.624], [1.802, 7.561, 8.914], [0.226, 5.705, 4.365], [6.873, 0.956, 1.679], [2.867, 4.345, 4.286], [4.417, 7.482, 7.839], [6.494, 6.717, 3.089], [1.335, 6.019, 6.943], [8.806, 7.353, 4.334], [7.369, 9.506, 3.338], [4.918, 9.75, 4.75], [8.787, 2.32, 5.626], [7.354, 6.74, 9.18], [8.199, 4.65, 4.1], [10.372, 9.313, 4.241], [3.916, 3.196, 10.096], [4.351, 1.271, 8.251], [3.394, 3.494, 7.665], [8.327, 10.25, 5.88], [6.484, 1.485, 4.409], [1.206, 1.486, 9.023], [3.928, 9.512, 9.257], [9.064, 8.512, 7.975], [9.505, 0.822, 8.016], [1.578, 7.663, 3.709], [0.132, 3.125, 3.509], [3.276, 3.33, 1.909], [3.788, 5.621, 9.527], [7.421, 5.124, 6.441], [6.95, 0.854, 8.548], [8.564, 9.969, 9.789], [5.996, 10.214, 10.404], [4.205, 5.361, 1.179], [7.17, 2.586, 10.304], [3.79, 6.489, 3.444], [2.807, 8.602, 1.322], [0.99, 3.77, 0.845], [9.517, 1.312, 0.421], [5.429, 4.185, 4.26], [5.09, 9.332, 2.257], [3.607, 0.607, 0.616]], "Ti": [[6.053, 0.345, 3.113], [10.454, 7.446, 3.285], [4.939, 3.098, 8.614], [10.276, 1.902, 2.208], [4.111, 3.852, 5.812], [0.147, 7.522, 7.985], [10.48, 0.497, 9.693], [4.187, 9.533, 0.38], [3.037, 6.407, 8.086], [0.087, 5.202, 0.32], [1.23, 8.079, 0.333], [2.795, 4.452, 0.26], [8.102, 10.128, 7.659], [4.953, 8.34, 6.32], [5.523, 5.9, 10.431], [1.124, 9.902, 5.525], [8.537, 7.997, 9.881], [7.422, 6.362, 4.675], [7.874, 5.159, 8.182], [7.518, 0.798, 10.574], [3.69, 0.462, 4.934], [4.18, 4.758, 2.999], [6.61, 8.092, 1.986]]}}, "run_times": ["melt and quench on the learned potential PET-MAD-S 1.6 (with VASP's single points, to correct its pressure), 6 runs (99 to 102 atoms): 3,142 to 4,383 s each on 4 vCPUs (Intel Xeon).", "r²SCAN+rVV10 relaxation in VASP, 6 runs (99 to 102 atoms): 498 to 2,288 s each on 16 vCPUs (AMD EPYC, Intel Xeon).", "r²SCAN response to a field in VASP, 4 runs (99 to 102 atoms): 1,381 to 3,530 s each on 16 vCPUs (AMD EPYC, Intel Xeon).", "r²SCAN+rVV10 force constants in VASP, 4 runs (99 to 102 atoms): 928 to 1,408 s each on 16 vCPUs (AMD EPYC, Intel Xeon).", "r²SCAN+rVV10 elastic constants in VASP, 6 runs (99 to 102 atoms): 1,984 to 3,178 s each on 16 vCPUs (AMD EPYC, Intel Xeon).", "HSE06 levels in VASP, 4 runs (99 to 102 atoms): 222 to 483 s each on 16 vCPUs (AMD EPYC, Intel Xeon).", "r²SCAN optical spectrum in VASP, 4 runs (99 to 102 atoms): 877 to 1,246 s each on 16 vCPUs (AMD EPYC)."]}